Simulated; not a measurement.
{"material": "amorphous SiO₂/largely crystalline HfO₂ with an oxide layer of 50% Ge and 50% Mo", "family": "dipole layers between amorphous silica and largely crystalline hafnia", "design": {"dopant": "Mo", "codopant": "Ge", "share": 50}, "added_cations_1e14_per_cm2": {"Ge": 3.63, "Mo": 3.63}, "method": "Learned potentials made this structure. NEP89 quenched the two films, and PET-MAD relaxed them, and then, with every mass set to 25 u, melted the middle of the stack at 5000 K, held it at 3200 K for 4.5 ps, cooled it to 1400 K in 9 ps and then to 100 K, and relaxed it. r²SCAN at 500 eV (PAW, Γ point, dipole correction) then relaxed it for up to 12 steps, towards 0.12 eV/Å. Atoms tagged 0 stayed where the potentials put them, and those tagged 2 moved as one body. The undoped stacks' and crystalline oxides' values were calculated beforehand in the DFT code, with the same PAW files. A threshold shift is the vacuum step of a blank, which is the same stack with a layer of HfO₂, less this stack's.", "check_against_measurements": "This method missed its check: for six elements, differences between mean shifts were 0.32 V off, where 0.25 was allowed and predicting no change gives 0.44. That supports a large change's direction, and not its size. The other quantities are unchecked. No measured shift was compared for Ge. No measured shift was compared for Mo.", "limits": "There is no silicon channel, gate metal or fixed charge, and the layer was put at the interface by hand. The potentials have no explicit long-range electrostatics. PET-MAD's energies favour large dipoles more than r²SCAN's do, so it probably exaggerates differences between layers. The slab's free faces can set its gap. The melt's height is fixed by an assumed volume for each oxide, which the added thickness mostly repeats.", "note": "This is one small glass. Its step scatters from glass to glass by 0.6 to 1.2 V, depending on the layer, so only the mean of many is a prediction. A state's shares are as the DFT code divides it among the atoms, and another division would give other shares.", "zero_of_the_shifts": "The blank only adds HfO₂ to HfO₂, which should shift nothing, yet its vacuum step lies 0.26 ± 0.05 V from that of the stack with no layer, for an unknown cause. So the zero of these shifts is unsure by about that much, and those from the blank were mostly more negative than the measured ones.", "threshold_shift_of_all_cells_V": {"mean": -0.362, "standard_error": 0.067, "cells": 127, "mean_from_the_stack_with_no_layer": -0.097}, "r2SCAN": {"vacuum_step_hafnia_less_silica_eV": -1.067, "slab_gap_eV": 2.043, "highest_filled_state_shares": {"Si": 0.0, "O": 0.94, "Hf": 0.05, "Ge": 0.0, "Mo": 0.0}, "lowest_empty_state_shares": {"Si": 0.0, "O": 0.4, "Hf": 0.02, "Ge": 0.04, "Mo": 0.54}, "threshold_shift_V": -0.413, "largest_force_left_eV_per_angstrom": 0.109, "dopants": {"Ge": {"effective_coordination_number": 4.14, "oxygen_bond_angstrom": 1.772, "share_of_its_oxygens_on_Si": 0.41, "share_of_its_oxygens_on_Hf": 0.47}, "Mo": {"effective_coordination_number": 4.11, "oxygen_bond_angstrom": 1.793, "share_of_its_oxygens_on_Si": 0.22, "share_of_its_oxygens_on_Hf": 0.44}}, "Si_O_Si_bridges": 42, "oxygens_on_one_Si": 12, "O_O_bonds": 0}, "structure_from_the_learned_potentials": {"cell_angstrom": [10.5, 10.5, 30.0], "elements": "Si O Si O O O O O O Si O O Si O O O Si O O O Si O O O Si O O O O O Si O Si Si Si Si Si Si O O O O O Si Si O O O Si O O Si O Si Si O O Si O Si O O O O Si O O O O O Si O O Hf O O O O O O O O Hf Hf O Hf O O Hf O O O O O O O O O Hf Hf Hf Hf Hf Hf Hf O Hf O O O O O Hf Hf Hf Hf O O O Hf O O O Hf O O O Hf O O O O O Hf Hf O O O O Hf O Hf O O O O O O O Ge O Mo O O O O O Mo O O Ge O O O O Mo O O O Ge Ge Mo", "tags": "0010100110000100011111110000010100001110001101101101011001100100011011102112212211121121212121122212121112211112112122112222112222121221121212211111111111111111111111111111", "positions_angstrom": [[4.132, 8.754, 5.945], [2.688, 8.373, 5.244], [10.418, 8.479, 12.834], [7.721, 10.191, 6.307], [8.925, 8.223, 12.207], [3.812, 10.216, 6.553], [1.936, 1.716, 6.064], [3.965, 2.806, 10.256], [5.808, 8.584, 11.012], [5.612, 3.394, 6.657], [0.353, 2.418, 8.153], [10.269, 0.332, 6.66], [8.254, 7.881, 8.481], [9.151, 2.608, 10.375], [8.756, 3.938, 7.916], [3.432, 5.638, 8.364], [9.342, 2.672, 8.747], [2.275, 0.761, 10.874], [0.433, 10.0, 12.477], [6.546, 2.62, 10.604], [4.318, 7.973, 11.238], [5.5, 4.906, 10.555], [7.819, 1.949, 12.758], [1.355, 6.2, 9.846], [0.407, 1.832, 6.615], [3.043, 1.366, 8.333], [9.001, 9.326, 8.464], [4.945, 4.82, 6.234], [0.233, 7.231, 5.565], [10.383, 8.003, 14.383], [9.237, 6.753, 6.003], [3.485, 7.82, 9.876], [8.638, 3.799, 6.289], [2.546, 6.866, 8.988], [3.883, 5.871, 6.809], [1.753, 7.31, 6.091], [0.653, 6.066, 11.284], [4.75, 3.591, 14.423], [2.573, 0.464, 13.617], [9.83, 2.774, 5.788], [2.514, 5.866, 5.913], [5.71, 3.415, 8.261], [0.364, 3.422, 14.782], [1.546, 0.706, 12.345], [7.04, 8.724, 6.087], [5.405, 4.562, 13.307], [0.947, 7.456, 12.067], [8.46, 1.379, 8.269], [5.4, 3.458, 9.853], [1.032, 2.204, 12.615], [4.424, 7.41, 6.833], [8.346, 6.926, 11.41], [5.634, 8.903, 5.283], [5.661, 5.532, 12.043], [7.878, 1.892, 11.121], [9.16, 6.843, 7.626], [8.917, 5.226, 5.576], [3.453, 1.299, 9.891], [7.902, 7.343, 9.924], [3.354, 1.25, 6.765], [6.888, 8.104, 7.609], [9.55, 5.857, 11.214], [7.098, 3.296, 5.992], [4.581, 2.198, 6.253], [8.854, 0.055, 7.419], [5.668, 0.372, 12.726], [3.507, 9.018, 12.153], [1.863, 7.658, 7.71], [7.125, 6.202, 12.183], [4.755, 0.326, 9.976], [6.663, 1.247, 13.698], [8.114, 7.74, 5.341], [9.224, 1.567, 24.702], [6.791, 1.329, 19.477], [0.411, 6.836, 18.973], [6.415, 1.564, 24.752], [9.224, 5.069, 24.7], [6.132, 3.202, 19.301], [1.485, 3.315, 22.941], [3.98, 8.565, 24.703], [3.683, 9.536, 17.728], [4.6, 4.226, 15.911], [0.885, 6.787, 15.605], [0.019, 10.314, 24.329], [5.522, 4.942, 20.988], [4.287, 3.205, 20.485], [3.975, 1.572, 24.698], [5.749, 6.803, 19.193], [7.852, 1.566, 23.229], [0.573, 10.422, 18.958], [4.016, 6.814, 22.744], [5.278, 1.346, 20.968], [9.23, 8.567, 24.703], [1.999, 5.4, 17.122], [2.844, 9.968, 20.22], [3.972, 5.069, 24.704], [6.414, 5.065, 24.754], [4.01, 3.322, 22.743], [6.911, 5.099, 19.49], [5.269, 6.816, 24.329], [6.892, 8.487, 19.421], [2.603, 5.067, 23.227], [9.763, 3.392, 20.643], [9.567, 6.848, 20.609], [4.405, 6.58, 20.69], [6.735, 3.316, 22.94], [0.022, 6.816, 24.325], [8.211, 5.004, 21.071], [8.214, 6.817, 19.165], [8.145, 1.652, 20.961], [2.911, 4.954, 21.06], [9.261, 3.314, 22.746], [1.71, 5.274, 19.36], [1.828, 1.477, 19.572], [7.852, 5.066, 23.229], [1.506, 8.622, 19.144], [9.264, 10.314, 22.745], [1.165, 5.066, 24.751], [0.24, 5.164, 20.88], [9.596, 10.351, 20.594], [1.164, 1.565, 24.756], [6.421, 8.567, 24.755], [6.738, 10.315, 22.937], [5.264, 3.316, 24.327], [1.776, 8.095, 17.033], [7.117, 1.313, 17.408], [6.74, 6.817, 22.943], [5.272, 10.314, 24.327], [1.488, 10.316, 22.941], [4.014, 10.312, 22.746], [8.109, 8.547, 21.099], [9.264, 6.817, 22.743], [0.143, 1.565, 20.901], [2.607, 8.567, 23.229], [2.601, 1.566, 23.23], [8.222, 10.214, 19.147], [0.223, 8.604, 20.775], [1.491, 6.818, 22.935], [5.633, 10.153, 19.291], [0.015, 3.314, 24.329], [0.927, 3.355, 19.252], [7.856, 8.566, 23.23], [1.171, 8.564, 24.752], [5.199, 8.523, 21.039], [4.476, 6.632, 12.108], [7.627, 0.312, 10.729], [7.318, 0.23, 14.785], [1.212, 4.728, 11.994], [3.224, 3.206, 13.968], [5.992, 10.308, 11.081], [1.766, 5.522, 14.377], [8.641, 4.487, 17.011], [8.799, 3.868, 18.779], [4.343, 6.852, 16.734], [2.516, 8.21, 14.754], [7.036, 5.147, 17.25], [4.55, 9.469, 15.148], [3.578, 8.45, 16.438], [5.715, 2.3, 14.485], [3.88, 4.848, 18.803], [3.734, 5.142, 17.095], [8.475, 3.221, 15.923], [2.812, 7.188, 19.686], [2.764, 1.902, 21.234], [6.987, 8.863, 17.236], [7.734, 10.355, 16.579], [3.482, 2.238, 18.875], [9.794, 5.737, 16.33], [9.411, 10.218, 16.598], [3.381, 9.456, 13.8], [4.519, 10.191, 20.79], [1.495, 3.803, 13.61]]}, "structure_after_r2SCAN": {"cell_angstrom": [10.5, 10.5, 30.0], "elements": "Si O Si O O O O O O Si O O Si O O O Si O O O Si O O O Si O O O O O Si O Si Si Si Si Si Si O O O O O Si Si O O O Si O O Si O Si Si O O Si O Si O O O O Si O O O O O Si O O Hf O O O O O O O O Hf Hf O Hf O O Hf O O O O O O O O O Hf Hf Hf Hf Hf Hf Hf O Hf O O O O O Hf Hf Hf Hf O O O Hf O O O Hf O O O Hf O O O O O Hf Hf O O O O Hf O Hf O O O O O O O Ge O Mo O O O O O Mo O O Ge O O O O Mo O O O Ge Ge Mo", "tags": "0010100110000100011111110000010100001110001101101101011001100100011011102112212211121121212121122212121112211112112122112222112222121221121212211111111111111111111111111111", "positions_angstrom": [[4.132, 8.754, 5.945], [2.688, 8.373, 5.244], [10.557, 8.668, 12.784], [7.721, 10.191, 6.307], [9.041, 8.343, 12.232], [3.812, 10.216, 6.553], [1.936, 1.716, 6.064], [3.986, 2.969, 10.223], [5.868, 8.717, 10.884], [5.612, 3.394, 6.657], [0.353, 2.418, 8.153], [10.269, 0.332, 6.66], [8.254, 7.881, 8.481], [9.191, 2.679, 10.365], [8.756, 3.938, 7.916], [3.432, 5.638, 8.364], [9.342, 2.672, 8.747], [2.302, 0.996, 10.888], [0.495, 10.198, 12.389], [6.571, 2.732, 10.616], [4.386, 8.089, 11.142], [5.622, 5.06, 10.458], [7.894, 2.116, 12.74], [1.375, 6.217, 9.867], [0.407, 1.832, 6.615], [3.043, 1.366, 8.333], [9.001, 9.326, 8.464], [4.945, 4.82, 6.234], [0.233, 7.231, 5.565], [10.683, 8.319, 14.352], [9.237, 6.753, 6.003], [3.506, 7.857, 9.824], [8.638, 3.799, 6.289], [2.546, 6.866, 8.988], [3.883, 5.871, 6.809], [1.753, 7.31, 6.091], [0.74, 6.15, 11.346], [4.944, 3.785, 14.393], [2.67, 0.602, 13.577], [9.83, 2.774, 5.788], [2.514, 5.866, 5.913], [5.71, 3.415, 8.261], [0.654, 3.623, 15.03], [1.601, 0.909, 12.364], [7.04, 8.724, 6.087], [5.506, 4.616, 13.135], [1.043, 7.602, 12.016], [8.46, 1.379, 8.269], [5.444, 3.576, 9.842], [1.111, 2.382, 12.768], [4.424, 7.41, 6.833], [8.452, 7.04, 11.451], [5.634, 8.903, 5.283], [5.757, 5.674, 11.959], [7.911, 2.01, 11.12], [9.16, 6.843, 7.626], [8.917, 5.226, 5.576], [3.482, 1.453, 9.884], [7.988, 7.374, 9.95], [3.354, 1.25, 6.765], [6.888, 8.104, 7.609], [9.635, 5.945, 11.322], [7.098, 3.296, 5.992], [4.581, 2.198, 6.253], [8.854, 0.055, 7.419], [5.779, 0.479, 12.747], [3.631, 9.201, 12.029], [1.863, 7.658, 7.71], [7.196, 6.362, 12.205], [4.799, 0.504, 10.001], [6.778, 1.4, 13.702], [8.114, 7.74, 5.341], [9.81, 2.231, 24.535], [7.344, 1.991, 19.297], [0.956, 7.476, 18.821], [7.001, 2.228, 24.586], [9.811, 5.733, 24.533], [6.662, 3.851, 19.145], [2.071, 3.98, 22.774], [4.566, 9.229, 24.536], [4.177, 9.977, 17.634], [4.982, 4.626, 15.776], [1.311, 7.173, 15.527], [0.605, 10.978, 24.162], [6.074, 5.599, 20.84], [4.841, 3.858, 20.323], [4.561, 2.236, 24.531], [6.297, 7.454, 19.056], [8.438, 2.23, 23.063], [1.134, 11.066, 18.778], [4.602, 7.479, 22.577], [5.846, 2.0, 20.799], [9.816, 9.231, 24.536], [2.51, 5.93, 17.008], [3.403, 10.626, 20.077], [4.558, 5.733, 24.537], [7.0, 5.729, 24.587], [4.596, 3.986, 22.577], [7.45, 5.75, 19.352], [5.855, 7.48, 24.162], [7.437, 9.124, 19.284], [3.189, 5.731, 23.061], [10.308, 4.016, 20.469], [10.133, 7.497, 20.449], [4.953, 7.234, 20.533], [7.321, 3.98, 22.773], [0.608, 7.48, 24.158], [8.784, 5.627, 20.895], [8.757, 7.453, 19.04], [8.711, 2.291, 20.782], [3.472, 5.609, 20.912], [9.847, 3.979, 22.579], [2.241, 5.912, 19.238], [2.386, 2.133, 19.404], [8.438, 5.73, 23.062], [2.069, 9.274, 18.99], [9.85, 10.978, 22.578], [1.751, 5.73, 24.584], [0.79, 5.804, 20.728], [10.156, 11.001, 20.406], [1.75, 2.229, 24.59], [7.007, 9.231, 24.588], [7.324, 10.979, 22.77], [5.85, 3.98, 24.16], [2.212, 8.627, 16.896], [7.647, 1.925, 17.228], [7.326, 7.481, 22.776], [5.858, 10.978, 24.161], [2.074, 10.98, 22.774], [4.6, 10.977, 22.579], [8.699, 9.24, 20.929], [9.85, 7.481, 22.576], [0.706, 2.2, 20.747], [3.193, 9.231, 23.062], [3.187, 2.23, 23.063], [8.783, 10.869, 18.925], [0.798, 9.262, 20.61], [2.077, 7.482, 22.768], [6.187, 10.809, 19.115], [0.601, 3.979, 24.162], [1.457, 3.998, 19.106], [8.442, 9.23, 23.064], [1.757, 9.228, 24.585], [5.765, 9.182, 20.881], [4.57, 6.77, 12.042], [7.672, 0.43, 10.739], [7.552, 0.482, 14.779], [1.328, 4.852, 12.082], [3.389, 3.382, 14.1], [6.035, 10.437, 11.072], [1.954, 5.733, 14.34], [8.979, 4.959, 16.805], [9.284, 4.346, 18.559], [4.866, 7.311, 16.577], [2.948, 8.349, 14.639], [7.47, 5.779, 17.151], [4.816, 9.87, 14.984], [3.996, 8.875, 16.35], [5.838, 2.452, 14.492], [4.427, 5.485, 18.685], [4.243, 5.634, 16.969], [8.614, 3.848, 15.6], [3.348, 7.826, 19.548], [3.326, 2.573, 21.058], [7.578, 9.366, 17.17], [8.252, 10.892, 16.522], [4.023, 2.91, 18.69], [10.207, 6.155, 16.225], [9.925, 10.832, 16.311], [3.618, 9.679, 13.673], [5.084, 10.847, 20.627], [1.665, 3.972, 13.741]]}, "run_times": ["melt and quench of 2 cells with the learned potential PET-MAD, 64 runs (172 atoms): 2,213 to 8,244 s each on 4 vCPUs (AMD EPYC, Intel Xeon).", "r²SCAN relaxation, 128 runs (172 atoms): 115 to 1,035 s each on 16 vCPUs (AMD EPYC, Intel Xeon).", "HSE06 single point, 4 runs (172 atoms): 483 to 725 s each on 16 vCPUs (AMD EPYC, Intel Xeon)."]}